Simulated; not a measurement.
{"formula": "KSrPmCl6", "space_group": "P-31c", "property": "relaxed structure and formation energy", "method": {"name": "r²SCAN+rVV10", "program": "our DFT code"}, "notes": ["A learned potential took the relaxation's first steps, and DFT finished it. No distortion of lower symmetry was looked for, except any that an order of spins or orbitals brings, so the crystal may be unstable against one.", "The hull is built from a list of measured and predicted phases of these elements, in the same method. Most of those were relaxed by a learned potential and then loosely by DFT, which in a few left the potential's cell as it was.", "The density takes Pm's mass number as 145.", "Our list of phases has no other structure of this formula, so none was compared.", "Pm is calculated as trivalent, with its 4f electrons held in the core, so their moment and levels are left out. Its PAW file is pslibrary's, regenerated with an added f projector that was set by agreement with VASP.", "Holding 4f in the core leaves false steps in formation energy from one lanthanide to the next. The energy above the hull mostly cancels these steps. A frozen 4f shell overstates the lanthanides' contraction. In our r²SCAN tests against measured cells, insulators' volumes were typically 2% too large with Pr or Nd and 1 to 2% too small with Dy to Tm, against 0.5% too large with Y, La or Lu.", "Promethium has no stable isotope, so this crystal is radioactive.", "The gap in r²SCAN+rVV10 is usually too narrow, but the 4f levels that are left out, above all Pr's and Tb's, can really lie inside a wide gap, and make the real one narrower still."], "structure": {"cell": {"a": 7.369, "c": 12.489}, "sites": [["K", "2b", 0, 0, 0], ["Sr", "2c", "1/3", "2/3", 0.25], ["Pm", "2d", "2/3", "1/3", 0.25], ["Cl", "12i", 0.0166, 0.37, 0.6288]], "relaxed_in": "r²SCAN+rVV10", "before_relaxation": {"source": "a calculated one from the Alexandria database", "space_group": "P-31c", "cell": {"a": 7.451, "c": 13.249}, "sites": [["K", "2b", 0, 0, 0], ["Sr", "2c", "1/3", "2/3", 0.25], ["Pm", "2d", "2/3", "1/3", 0.25], ["Cl", "12i", 0.0181, 0.3729, 0.6348]]}}, "values": {"formation_energy_eV_per_atom": -2.653, "energy_above_hull_meV_per_atom": 81, "band_gap_eV": 5.55, "gap_is_direct": false, "least_direct_gap_eV": 5.64, "density_g_per_cm3": 2.74, "volume_Å3_per_atom": 32.63, "magnetic_order_without_4f_moments": "none", "dimensions_of_bonding": 3, "is_polar": false, "nearest_neighbours_Å": {"Pm–Cl": 2.72, "Sr–Cl": 2.88, "K–Cl": 3.11}, "neighbours": {"K": "6 Cl at 3.11 Å [KCl₆ octahedron, angles 84 to 96°]", "Sr": "6 Cl at 2.88 Å [SrCl₆ octahedron, angles 79 to 95°]", "Pm": "6 Cl at 2.72 Å [PmCl₆ octahedron, angles 84 to 92°]", "Cl": "1 Pm at 2.72 Å, 1 Sr at 2.88 Å and 1 K at 3.11 Å"}, "lowest_mixture_of_other_formulas": [{"formula": "K2PmCl5", "space_group": "Pnma", "share_of_atoms": 0.444, "formation_energy_eV_per_atom": -2.576, "structure_is_by_analogy": true}, {"formula": "SrCl2", "space_group": "Pnma", "share_of_atoms": 0.333, "formation_energy_eV_per_atom": -2.932, "structure_is_by_analogy": true}, {"formula": "PmCl3", "space_group": "P6_3/m", "share_of_atoms": 0.222, "formation_energy_eV_per_atom": -2.756, "structure_is_by_analogy": true}], "energy_above_that_mixture_meV_per_atom": 81}, "notes_on_the_results": {"notes": ["Through its 6 Cl, Sr shares edges with 3 Pm. Through its 6 Cl, Pm shares edges with 3 Sr. That count leaves out K.", "The formation energy is relative to bcc K, fcc Sr (ferromagnetic in r²SCAN+rVV10, unlike the real metal; the moments lower that metal by about 8 meV per Sr atom), double hcp Pm and Cl₂ molecules.", "The SrCl₂ in the mixture lies 9 meV per atom below a measured form, which is in space group Fm-3m (COD 1541509).", "No moments survive from a start with parallel spins.", "The band gap is indirect, from Γ to M. The least direct gap lies at M."], "on_the_method": {"known_error": "On compounds with a large volume per atom in our tests, it missed measured formation enthalpies by 0.06 eV per atom and volumes by 1.7% on average. Its competing phases and elements may have used any of our builds. Put on one zero, their energies agreed within 0.13 meV per atom in nine of ten, but about one magnetic run in fifty ended in another state."}}, "run_times": {"relaxation_and_ground_state": ["The learned potential PET-OMat, first guess at the structure, which DFT may not use (18 atoms): 9 s on 4 vCPUs (AMD EPYC).", "Our DFT code, r²SCAN+rVV10 single point (18 atoms, 18 k-points, spin-polarised): 11 s on 4 vCPUs (AMD EPYC).", "Our DFT code, r²SCAN+rVV10 single point (18 atoms, 75 k-points): 7 s on 16 vCPUs (Intel Xeon).", "Our DFT code, r²SCAN+rVV10 relaxation, 2 runs (18 atoms, 18 k-points): 7 s (2 steps) and 8 s (6 steps) on 16 vCPUs (Intel Xeon).", "Our DFT code, r²SCAN+rVV10 single point with band energies (18 atoms, 18 k-points, bands at 25 k-points): 10 s on 16 vCPUs (Intel Xeon).", "Our DFT code, r²SCAN+rVV10 single point with band energies (18 atoms, 18 k-points, bands at 9 k-points): 9 s on 4 vCPUs (AMD EPYC).", "Together these used 10 vCPU-minutes."]}}